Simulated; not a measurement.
{"formula": "Ba8Ag2AuN", "space_group": "P2/m", "property": "Bader charges", "method": {"name": "r²SCAN, with Bader's analysis of the density", "program": "our DFT code", "known_error": "In our tests on over 100 crystals, our DFT code's and VASP's mean charges of an element differed by 0.01 e in the median, and by about 0.3 e at most, in perchlorates, where our DFT code's match a calculation with all the electrons."}, "notes": ["Sites are numbered by element in the order of the structure's list, and are given only where an element's atoms differ by 0.05 e or more.", "A Bader charge is not an oxidation state: in a salt it's usually smaller, and in an alloy it also counts how the atoms share the space.", "Our own script averages the atoms' charges, and gives any maximum of the density on a bond between two like atoms of a non-metal or metalloid to those atoms.", "The values leave out spin–orbit coupling.", "The remaining notes are on the crystal's structure and ground state.", "r²SCAN can give a metal moments that are too large, or that the real one lacks, and can choose the wrong order."], "caution": "Some of these results are doubtful; see the notes after them.", "structure": {"cell": {"a": 7.566, "b": 9.215, "c": 7.758, "beta": 91.17}, "sites": [["Ba", "2m", 0.2221, 0, 0.8239], ["Ba", "2n", 0.2668, 0.5, 0.7679], ["Ba", "4o", 0.2948, 0.2804, 0.3333], ["Ag", "2i", 0, 0.2839, 0], ["Au", "1g", 0.5, 0, 0.5], ["N", "1h", 0.5, 0.5, 0.5]], "relaxed_in": "r²SCAN", "starting_structure": "a calculated one from the Alexandria database"}, "values": {"mean_charges_e": null}, "ground_state": {"method": "r²SCAN", "program": "our DFT code", "energy_above_hull_meV_per_atom": 66, "magnetic_order": "ferromagnetic", "kind_of_order_is_decided_in_this_method": false}, "notes_on_the_results": {"notes": ["A run for this analysis departs from the ground state's: a moment differs by 0.58 μB. So one of the two isn't converged, or they are in different states. For that reason its figures, which follow, don't count as the crystal's values.", "Bader charges, in e, as each element's mean: Ba +0.85, Ag −1.48, Au −1.91 and N −1.90.", "Where an element's atoms differ, their charges by site are: Ba1 +0.92, Ba2 +0.66 and Ba3 +0.90.", "The atoms' regions have mean volumes, in Å³, of: Ba 44.7, Ag 51.6, Au 57.9 and N 22.1.", "The remaining notes are on the crystal's structure and ground state.", "The magnetic order is undecided, since no order with opposed spins was tried."]}, "run_times": {"this_property": ["Our DFT code, r²SCAN single point with Bader charges (12 atoms, 160 k-points, spin-polarised): 4.9 min on 16 vCPUs (AMD EPYC)."]}}